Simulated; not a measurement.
{"formula": "HfNb3Sn2C2", "space_group": "P3m1", "property": "Bader charges", "method": {"name": "r²SCAN, with Bader's analysis of the density", "program": "our DFT code", "known_error": "In our tests on over 100 crystals, our DFT code's and VASP's mean charges of an element differed by 0.01 e in the median, and by about 0.3 e at most, in perchlorates, where our DFT code's match a calculation with all the electrons."}, "notes": ["Sites are numbered by element in the order of the structure's list, and are given only where an element's atoms differ by 0.05 e or more.", "A Bader charge is not an oxidation state: in a salt it's usually smaller, and in an alloy it also counts how the atoms share the space.", "Our own script averages the atoms' charges, and gives any maximum of the density on a bond between two like atoms of a non-metal or metalloid to those atoms.", "Electrons between the atoms, as in an electride, count as an atom's unless the density has a maximum there.", "The values leave out spin–orbit coupling.", "The remaining notes are on the crystal's structure and ground state.", "r²SCAN puts grey tin, the reference for Sn, about 0.1 eV per atom too far below white tin, the metal (against the real difference in Mehl et al., arXiv:2010.07168). So a metal's formation energy can be about 0.1 eV too high for each Sn atom, as our fit to measured intermetallics also finds, with a wide scatter. That changes its energy above the hull only where elemental Sn is a competing phase."], "structure": {"cell": {"a": 3.265, "c": 14.03}, "sites": [["Hf", "1a", 0, 0, 0], ["Nb", "1a", 0, 0, 0.3359], ["Nb", "1b", "1/3", "2/3", 0.4982], ["Nb", "1b", "1/3", "2/3", 0.827], ["Sn", "1a", 0, 0, 0.6629], ["Sn", "1b", "1/3", "2/3", 0.1718], ["C", "1c", "2/3", "1/3", 0.417], ["C", "1c", "2/3", "1/3", 0.9123]], "relaxed_in": "r²SCAN", "starting_structure": "a calculated one from the Open Quantum Materials Database"}, "values": {"mean_charges_e": {"Hf": 1.62, "Nb": 1.27, "Sn": -0.74, "C": -1.97}, "charges_of_unlike_sites_e": {"Sn1": -0.67, "Sn2": -0.81, "C1": -1.89, "C2": -2.06}, "mean_basin_volumes_Å3": {"Hf": 13.5, "Nb": 14.0, "Sn": 24.8, "C": 12.2}}, "ground_state": {"method": "r²SCAN", "program": "our DFT code", "energy_above_hull_meV_per_atom": 9, "magnetic_order": "none"}, "run_times": {"this_property": ["Our DFT code, r²SCAN single point with Bader charges (8 atoms, 900 k-points): 43 s on 4 vCPUs (AMD EPYC)."]}}